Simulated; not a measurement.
{"formula": "PtAl", "space_group": "P2_13", "property": "relaxed structure and ground state", "method": {"name": "BEEF-vdW", "program": "VASP 6.6.1", "in_general": "The crystal is relaxed with density functional theory in VASP, a plane-wave PAW code, using BEEF-vdW, a nonlocal van der Waals functional that was trained on molecules, solids and surfaces, with spin. DFT starts from a learned potential's guess (PET-MAD or PET-OMat) where that lies near the starting structure, and from the starting structure too where the guess goes far. A few collinear magnetic orders are tried wherever a moment survives, and the relaxation keeps the starting symmetry unless such an order lowers it. All this is at 0 K, for perfectly ordered crystals, without zero-point energy, spin–orbit coupling or a Hubbard U. VASP gives the energies, forces and stresses, and our own optimiser moves the atoms and the cell, with the stress corrected for the finite cutoff."}, "values": {"volume_Å3_per_atom": 14.98, "density_g_per_cm3": 12.31, "formation_energy_eV_per_atom": -1.011, "band_gap_eV": 0.0, "magnetic_order": "none"}, "structure": {"cell": {"a": 4.93}, "sites": [["Pt", "4a", 0.095, 0.095, 0.095], ["Al", "4a", 0.4057, 0.4057, 0.4057]], "relaxed_in": "BEEF-vdW", "starting_structure": "a calculated one from the Materials Project", "before_relaxation": {"space_group": "P2_13", "cell": {"a": 4.879}, "sites": [["Pt", "4a", 0.0949, 0.0949, 0.0949], ["Al", "4a", 0.406, 0.406, 0.406]]}}, "notes_on_the_results": {"notes": ["Relaxed PtAl: space group P2_13, 8 atoms in the primitive cell, 14.98 Å³ per atom, 12.31 g/cm³", "Neighbours: Pt has 7 Al (3 at 2.63, 3 at 2.64 and 1 at 2.65 Å) and 6 Pt at 3.05 Å. Al has 7 Pt (3 at 2.63, 3 at 2.64 and 1 at 2.65 Å) and 6 Al at 3.05 Å.", "Formation energy: −1.011 eV per atom, from fcc Pt (space group Fm-3m, ferromagnetic in BEEF-vdW, unlike the real metal) and fcc Al (space group Fm-3m).", "Magnetism: no moments. No lower state came from starting with parallel spins.", "Band gap (BEEF-vdW): none, so it is a metal. Its electrons could fill whole bands, but these overlap the next by at least 1.22 eV. The density of states at the Fermi level, averaged over about 0.1 eV, is 0.19 per eV per atom."]}, "run_times": {"this_calculation": ["VASP, BEEF-vdW single point, 4 runs (8 atoms): from 19 s (54 k-points, spin-polarised, light settings) to 44 s (250 k-points, light settings) on 16 vCPUs, summing to 2.0 min.", "The learned potential PET-OMat, finite-difference Hessian to precondition DFT's relaxation (8 atoms): 9 s on 4 vCPUs (AMD EPYC).", "VASP, BEEF-vdW relaxation (8 atoms, 250 k-points, 4 steps): 1.7 min on 16 vCPUs (AMD EPYC).", "VASP, BEEF-vdW single point with band energies (8 atoms, 432 k-points, bands at 60 k-points): 52 s on 16 vCPUs (AMD EPYC).", "Together these used 74 vCPU-minutes."]}}